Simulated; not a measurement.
{"formula": "NaClO3", "space_group": "P2_13", "property": "the electronic and static permittivities, Born charges and optical vibrations at Γ", "method": {"name": "the dielectric response, starting from the crystal as relaxed in B3LYP", "program": "our DFT code", "run_in": "B3LYP", "as_run": ["Our DFT code calculated the response to a field and the vibrations at Γ by perturbation theory in B3LYP, for the relaxed crystal. The force constants come from a coarser k-mesh than usual, and are corrected by the change that r²SCAN shows between the two."], "by_quantity": ["birefringence: B3LYP, of the electrons alone, at long wavelengths; in size", "refractive index: B3LYP, of the electrons alone, at long wavelengths"], "in_general": "Perturbation theory gives the electronic permittivity and, except in most magnets, the Born charges. Where it can't take the ground state's functional, another stands in. Harmonic vibrations give the ions' part. Against measurements, r²SCAN's electronic permittivity was typically 5% off (HSE06's 2%), at worst 31% high or 66% low, and the top frequency 3%. Across 120 crystals, r²SCAN's static permittivity was typically 4% off below 20, and 21% above. Our DFT code gives the electrons' response and force constants. A repeat uses VASP. Our own scripts take slopes where runs give only forces or Berry phases, impose symmetry and sum rules, find the modes, and apply Gonze and Lee's formulas."}, "notes": ["Our DFT code calculated the response to a field and the vibrations at Γ by perturbation theory in B3LYP, for the relaxed crystal. The force constants come from a coarser k-mesh than usual, and are corrected by the change that r²SCAN shows between the two."], "structure": {"cell": {"a": 6.649}, "sites": [["Na", "4a", 0.0693, 0.0693, 0.0693], ["Cl", "4a", 0.417, 0.417, 0.417], ["O", "12b", -0.0007, 0.196, 0.4068]], "relaxed_in": "B3LYP", "starting_structure": "a measured one from the Crystallography Open Database"}, "values": {"electronic_permittivity": 2.22, "static_permittivity": 5.4, "refractive_index": 1.49, "birefringence": 0, "lowest_optical_vibration_at_Γ_in_cm⁻¹": 72, "highest_vibration_at_Γ_without_the_longitudinal_shift_in_cm⁻¹": 980, "highest_vibration_at_Γ_with_the_longitudinal_shift_in_cm⁻¹": 1022}, "notes_on_the_results": {"notes": ["Electronic permittivity ε∞, with the ions held: 2.22. Well below the gap and above the vibrations, the mean gives a refractive index of 1.490.", "Born charges in e, as means over directions: Na +1.16, Cl +2.23 (principal values +1.29, +2.70 and +2.70), O −1.13 (principal values −1.97, −0.75 and −0.67).", "Static permittivity, with the ions free and the cell held: 5.39. Of the 3.17 that the ions add to the mean, 0.95 comes from the vibration at 141 cm⁻¹ (kinetic energy 48% Na and 46% O), 0.64 from that at 168 cm⁻¹ (58% Na, 30% O and 12% Cl) and 0.32 from that at 82 cm⁻¹ (44% O, 29% Na and 27% Cl). The polar vibrations' mean frequency, weighted by what each adds and taken over inverse squares, is 137 cm⁻¹.", "Optical vibrations at Γ, without the longitudinal shift, run from 72 to 980 cm⁻¹, and number 57. The lowest one's kinetic energy is 51% O, 29% Cl and 20% Na, and the highest one's 62% O and 38% Cl. With the field that a long polar wave brings, the highest frequency in any direction is 1022 cm⁻¹."]}, "run_times": {"this_calculation": ["Our DFT code, B3LYP DFPT Γ-point phonons with their ground state (20 atoms, 3×3×3 k-mesh): 18 min on 32 vCPUs (AMD EPYC).", "Our DFT code, r²SCAN DFPT Γ-point phonons with their ground state, 2 runs (20 atoms): 44 s (3×3×3 k-mesh) and 76 s (32 k-points) on 16 vCPUs (AMD EPYC).", "Our DFT code, B3LYP single point (20 atoms, 3×3×3 k-mesh): 25 s on 16 vCPUs (AMD EPYC).", "Our DFT code, B3LYP DFPT permittivity and Born charges with their ground state (20 atoms, 3×3×3 k-mesh): 70 s on 32 vCPUs (Intel Xeon).", "Together these used 11 vCPU-hours."]}}